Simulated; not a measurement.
{"formula": "Li2ScInS4", "space_group": "P2/m", "property": "orbital make-up of the electronic states", "method": {"name": "r²SCAN, with Löwdin's projections of the states", "program": "our DFT code", "known_error": "In our tests on 61 crystals, our DFT code and VASP agreed within 0.05 eV on a centre and 1 point on a share nine times in ten, but another choice of orbitals often changes a share by 10 to 60% of itself, and typically moves a centre by 0.1 eV, or by 0.3 for an early metal's d and 0.7 for a metal's p."}, "notes": ["Our DFT code projects the states on free atoms' orbitals, made orthogonal by Löwdin's method, and our own script averages over energy, so counts and shares are approximate.", "A shell's centre is the mean energy of the middle 80% of its filled states, over all its element's atoms, and its marks are the means around their 10% and 90% points. Its count includes its share of the bonds, so a formally empty shell has one too.", "Energies are from the valence-band top, and states are counted down to −17 eV. A shell may have gaps between its marks, so its centre is a mean and needn't be a level. Weight in a distant band can pull a mark far out, and the centre too.", "The shares of the highest filled and the lowest empty state are means over any states that are degenerate with them. Those within 0.3 eV can differ, since a flatter band nearby can outweigh that state.", "The rest of the states lies in shells that aren't named, such as most elements' outer s, or in no orbital, as between the atoms. Most metals' empty p shells aren't projected on, so their neighbours' counts and shares take in part of that weight.", "The d shell of Sc is wide enough to take in part of the neighbours' states, so its weight in the filled states can be too high.", "These states are calculated without spin–orbit coupling, which would split In 5p.", "The remaining notes are on the crystal's structure and ground state.", "The gap in r²SCAN is typically 20 to 30% too narrow, by our tests."], "structure": {"cell": {"a": 6.454, "b": 3.719, "c": 6.512, "beta": 109.51}, "sites": [["Li", "1a", 0, 0, 0], ["Li", "1e", 0.5, 0.5, 0], ["Sc", "1f", 0, 0.5, 0.5], ["In", "1g", 0.5, 0, 0.5], ["S", "2m", 0.2409, 0, 0.7419], ["S", "2n", 0.2515, 0.5, 0.2583]], "relaxed_in": "r²SCAN", "starting_structure": "a calculated one from the Alexandria database"}, "values": {"filled_shells": {"Sc 3d": {"electrons_per_atom": 1.6, "centre_eV": null, "lower_mark_eV": null, "upper_mark_eV": -1.0}, "In 5s": {"electrons_per_atom": 0.9, "centre_eV": -6.0, "lower_mark_eV": -12.5, "upper_mark_eV": -3.9}, "In 5p": {"electrons_per_atom": 1.6, "centre_eV": null, "lower_mark_eV": null, "upper_mark_eV": -1.7}, "S 3p": {"electrons_per_atom": 4.9, "centre_eV": -1.85, "lower_mark_eV": -3.9, "upper_mark_eV": -0.4}}, "shares_within_0.3_eV_of_the_valence_band_top_percent": {"S 3p": 96, "Sc 3d": 1, "the rest": 2}, "shares_within_0.3_eV_of_the_conduction_band_bottom_percent": {"In 5s": 40, "Sc 3d": 35, "S 3p": 14, "the rest": 11}, "shares_of_the_highest_filled_state_percent": {"S 3p": 98, "the rest": 1}, "shares_of_the_lowest_empty_state_percent": {"In 5s": 45, "Sc 3d": 26, "S 3p": 14, "the rest": 15}}, "ground_state": {"method": "r²SCAN", "program": "our DFT code", "energy_above_hull_meV_per_atom": 38, "magnetic_order": "none"}, "notes_on_the_results": {"notes": ["Part of Sc 3d lies far down, among the s bands, which pull its lower mark down to −9.2 eV, and can pull its centre too, which comes out at −2.53 eV, so neither is given as a value.", "Part of In 5p lies far down, among the s bands, which pull its lower mark down to −12.1 eV, and can pull its centre too, which comes out at −6.15 eV, so neither is given as a value."]}, "run_times": {"this_property": ["Our DFT code, r²SCAN single point with density of states (8 atoms, 112 k-points, 1,215-point k-mesh for the density of states): 19 s on 16 vCPUs (Intel Xeon)."]}}